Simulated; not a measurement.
{"material": "amorphous Hf₅₅Sc₂₅Al₂₀ oxynitride with 50% N", "nominal_atomic_percent": {"Al": 8.26, "Hf": 22.73, "N": 29.34, "O": 29.34, "Sc": 10.33}, "how_its_cells_were_made": "The learned potential PET-MAD-S 1.6 cooled 6 melts of about 100 atoms (starting temperature 4000 to 4500 K) at 95 to 270 K/ps, with its pressure corrected to DFT's, to 45% of their starting temperature, and then to 300 K in a few ps. VASP, in r²SCAN+rVV10 without spin, then relaxed each glass's atoms and volume at 0 K. Springs kept the hot anions from pairing. So fast a quench leaves more disorder than a real glass has, and the composition may really crystallise or unmix.", "cell": "Number 4 of 6. One cell's values scatter about the glass's.", "atoms_in_the_cell": {"Al": 8, "Hf": 22, "N": 28, "O": 29, "Sc": 10}, "structure": {"method": "A learned potential's quench, last relaxed in r²SCAN+rVV10 by our DFT code.", "cubic_cell_side_angstrom": 10.693, "positions_angstrom": {"Al": [[9.32, 9.85, 3.5], [10.06, 6.57, 9.55], [2.08, 6.97, 9.78], [5.57, 7.98, 0.37], [6.12, 6.53, 2.85], [5.5, 5.59, 5.86], [0.62, 1.35, 10.52], [9.07, 8.0, 5.69]], "Hf": [[8.31, 2.96, 5.25], [8.15, 5.21, 7.74], [3.99, 5.49, 1.07], [0.12, 6.01, 6.05], [4.07, 8.57, 7.57], [2.63, 1.54, 2.05], [6.42, 0.04, 1.98], [5.64, 2.44, 7.18], [7.86, 2.4, 9.94], [2.71, 9.84, 10.28], [0.85, 7.24, 1.95], [4.7, 0.45, 4.69], [4.87, 5.27, 8.79], [9.47, 2.14, 1.96], [2.8, 3.46, 5.4], [7.28, 5.23, 0.36], [7.84, 0.18, 6.73], [4.71, 2.44, 10.49], [5.74, 10.47, 9.46], [2.45, 1.37, 7.68], [1.99, 9.56, 4.76], [0.49, 9.41, 7.83]], "N": [[6.91, 9.31, 0.28], [2.1, 2.51, 3.84], [8.37, 3.52, 1.04], [5.6, 6.32, 10.36], [4.68, 6.61, 7.21], [6.64, 1.56, 5.51], [3.07, 5.42, 9.85], [3.93, 1.77, 6.14], [4.38, 4.68, 4.7], [1.33, 2.73, 6.64], [1.42, 10.64, 6.48], [9.78, 3.0, 3.81], [8.08, 7.08, 6.91], [8.39, 0.28, 2.33], [8.3, 6.18, 9.58], [0.04, 5.64, 8.09], [8.26, 9.46, 5.03], [2.36, 5.69, 2.25], [3.99, 9.24, 5.6], [0.76, 2.63, 1.37], [6.83, 1.23, 8.38], [1.58, 5.19, 4.97], [2.13, 8.31, 8.53], [6.26, 3.79, 9.84], [4.07, 0.54, 0.34], [6.38, 4.37, 6.98], [3.49, 3.36, 1.09], [6.27, 9.32, 7.59]], "O": [[2.2, 8.08, 0.57], [7.25, 4.22, 4.09], [1.21, 0.2, 9.17], [9.13, 9.76, 7.84], [1.16, 2.7, 9.4], [5.92, 9.77, 3.68], [0.14, 8.1, 6.23], [5.68, 4.92, 2.09], [9.54, 1.01, 10.62], [10.45, 5.58, 2.28], [9.95, 8.69, 2.16], [4.5, 8.72, 9.87], [3.02, 0.04, 3.53], [9.9, 8.37, 9.76], [3.84, 10.62, 8.45], [8.89, 3.36, 8.56], [1.7, 7.88, 3.71], [9.49, 6.66, 4.59], [9.37, 4.43, 6.19], [9.35, 1.49, 6.26], [1.47, 0.17, 0.95], [4.02, 2.82, 8.61], [7.67, 6.48, 2.07], [0.21, 10.52, 4.01], [5.15, 1.54, 2.92], [4.9, 7.43, 1.97], [6.47, 1.3, 0.31], [0.65, 6.19, 10.67], [6.07, 6.78, 4.57]], "Sc": [[1.57, 4.15, 0.07], [0.04, 3.57, 7.91], [9.1, 9.64, 0.58], [0.4, 1.52, 5.16], [6.26, 8.58, 5.43], [7.89, 8.21, 8.57], [3.02, 6.31, 4.08], [5.51, 3.49, 3.47], [0.97, 4.11, 3.08], [8.81, 5.32, 3.26]]}}, "density": {"method": "The volume that VASP's r²SCAN+rVV10 gave after the learned potential's quench.", "known_error": "It was 4% from the measured density (root mean square) in 45 oxide glasses and dense films.", "g_per_cm3": 7.4}, "thermal_conductivity": {"method": "Calculated by the harmonic theory of Allen and Feldman, in r²SCAN+rVV10 without spin, by our plane-wave PAW DFT code. That relaxed the cell's atoms again at its volume, to 0.003 eV/Å, and found its force constants by perturbation theory, at 500 eV and Γ. They were interpolated to 4×4×4 wavevectors, with the long-ranged forces of the Born charges. A mode's diffusivity sums its couplings to the others by the heat flux, and we gave that sum's delta function a Gaussian's standard deviation of 1.3 meV, which is four spacings of the lower half of the modes. The modes have Bose–Einstein statistics, and the structure is frozen at every temperature. Anharmonicity, the long free paths of sound waves, any electrons' heat and a film's interfaces are left out.", "known_error": "It usually reads low, and it failed its check on films. For about 55 bulk oxide glasses at room temperature, it gave a median 0.8 of the measured value, and 0.65 to 1.1 for eight in ten. About a quarter of those were measured as diffusivities, which we multiplied by our own heat capacities. For 19 oxide and nitride films the median was 0.8 too, but that range was 0.5 to 1.6, and it predicted the changes between one laboratory's films no better than assuming none. In–Zn and In–Ga–Zn oxides read 0.45 to 0.75, and no oxide of Hf or Zr could be checked. Other temperatures are nearly unchecked, and the cold values can be much lower still, as Si₃N₄'s was at 100 K.", "at_300_k_w_per_m_k": 0.8, "along_x_y_and_z_at_300_k_w_per_m_k": [0.763, 0.809, 0.828], "by_temperature_w_per_m_k": {"100 K": 0.373, "150 K": 0.525, "200 K": 0.645, "250 K": 0.734, "300 K": 0.8, "400 K": 0.884, "500 K": 0.931, "600 K": 0.96}}, "dielectric_response": {"method": "Perturbation theory in r²SCAN+rVV10 by our DFT code, on a shifted 2×2×2 mesh, with the ions' part from the harmonic modes at Γ. One soft mode can dominate that part in a cell.", "known_error": "These weren't themselves checked against measurements. In 356 oxide cells both constants were a median 2% above those of a method in VASP, whose static constant erred by about 25% against measured oxides. That one was 1.6 to 1.8 times too high for five of nine films with much La or Zr, and only 0.4 to 0.6 of the four highest measured constants, those of Nb₂O₅, SrTa₂O₆, LaLuO₃ and a bismuth borate.", "electronic_dielectric_constant": 5.48, "static_dielectric_constant": 23.4, "mean_born_charges_e": {"Al": 2.92, "Hf": 4.69, "N": -3.13, "O": -2.6, "Sc": 3.67}}, "notes_on_the_results": {"remarks": ["1 of the 6 melts showed Bragg peaks at first, and ended amorphous only when cooled again, faster."]}, "run_times": ["r²SCAN+rVV10 relaxation, perturbation theory with a field and Allen–Feldman sums in our DFT code (97 atoms): 693 s on 16 vCPUs (AMD EPYC)."]}